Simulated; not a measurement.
{"formula": "Sr2Fe2(PO4)3F2", "space_group": "P-1", "property": "refractive index and optical absorption", "method": {"name": "r²SCAN+U by independent particles, moved to HSE06's gap, without excitons, local fields, phonons or spin–orbit coupling", "program": "dft", "known_error": "We have no test on magnets, and in our tests on 54 other crystals with direct gaps over 1.2 eV, it missed the refractive index measured below the gap by 3% on average."}, "notes": ["HSE06 can hold up moments and open a false gap in a compound that is really a metal, as many with one d electron or a mixed valence are.", "The onsets share the error of HSE06's gap. In our tests on 44 magnetic insulators of 3d metals, HSE06 missed the measured gap, mostly an edge of absorption, by 0.7 eV on average, and was usually too wide.", "The remaining notes are on the crystal's structure and ground state.", "In our tests on oxides, the gap in r²SCAN with a U missed measured ones by 0.5 eV on average, and was about as often too wide as too narrow.", "r²SCAN+U can choose the wrong magnetic order, or give one to a crystal that really has none."], "caution": "Some of these results are doubtful; see the notes after them.", "structure": {"cell": {"a": 7.953, "b": 8.552, "c": 8.958, "alpha": 101.69, "beta": 114.37, "gamma": 90.38}, "sites": [["Sr", "2i", 0.1133, 0.3019, 0.4216], ["Sr", "2i", 0.2969, 0.7985, 0.4252], ["Fe", "2i", 0.1852, 0.426, 0.8345], ["Fe", "2i", 0.3329, 0.0766, 0.1647], ["P", "2i", 0.049, 0.7456, -0.0011], ["P", "2i", 0.2686, 0.0439, 0.7597], ["P", "2i", 0.4768, 0.4361, 0.2307], ["O", "2i", 0.0093, 0.6488, 0.1077], ["O", "2i", 0.1466, 0.8992, 0.6292], ["O", "2i", 0.1256, 0.2049, 0.1352], ["O", "2i", 0.1433, 0.6551, 0.8943], ["O", "2i", 0.1738, 0.8908, 0.1342], ["O", "2i", 0.1892, 0.1988, 0.7096], ["O", "2i", 0.2916, 0.0393, 0.936], ["O", "2i", 0.3239, 0.4843, 0.7076], ["O", "2i", 0.3792, 0.4098, 0.0398], ["O", "2i", 0.3768, 0.5311, 0.3236], ["O", "2i", 0.4629, 0.0501, 0.7546], ["O", "2i", 0.4932, 0.7346, 0.7277], ["F", "2i", 0.0421, 0.5835, 0.3933], ["F", "2i", 0.3481, 0.1057, 0.4158]], "relaxed_in": "r²SCAN+U (U = 2.5 eV on Fe)", "starting_structure": "a calculated one from the Materials Project"}, "values": {"refractive_index_at_long_wavelengths": 2.68, "electronic_permittivity": 7.55, "refractive_index_at_589_nm": 1.42, "refractive_index_at_589_nm_by_polarisation": {"at 41° from a": 1.13, "at 37° from b": 1.36, "at 14° from c": 1.77}, "birefringence_at_long_wavelengths": 1.406, "birefringence_at_589_nm": 0.639, "abbe_number": null, "onset_of_direct_absorption_at_1_per_μm_eV": 0.75, "onset_above_band_gap_eV": 0.02, "onset_of_direct_absorption_at_10_per_μm_eV": 0.8, "direct_absorption_at_589_nm_per_μm": 5.4, "efficiency_of_an_ideal_solar_cell_0.5_μm_thick_by_direct_absorption_percent": 23.7}, "ground_state": {"method": "r²SCAN+U", "program": "dft", "energy_above_hull_meV_per_atom": 35, "magnetic_order": "antiferromagnetic"}, "notes_on_the_results": {"notes": ["Every transition is moved up by 0.52 eV, which makes the least direct gap 0.75 eV, as in HSE06. The band gap in HSE06 is 0.73 eV, and without phonons nothing is absorbed between the two.", "The transition across r²SCAN+U's least direct gap is weak: its Kane energy 2|p|²/m is 0.01 eV, as a mean over polarisations. No transition at that point up to 3.0 eV higher has a mean Kane energy of 1 eV. But absorption is strong just above that gap, so the transition across the least direct gap doesn't describe the edge.", "The polarisations' onsets lie close together: their spread, from where one reaches 1 per μm to where all do, is 0.03 eV.", "Up to 8 eV, the mean ε₂, smoothed by 0.1 eV, has 5 peaks, of which the lowest in energy and the most prominent are 13 at 0.9 eV, 1.8 at 3.6 eV, 1.5 at 4.8 eV and 1.1 at 6.0 eV.", "Light of 589 nm lies above the direct gap, so the index there is the real part of a complex one, which we haven't tested and which can change fast with the wavelength. The mean index rises by 0.4887 from 656 to 486 nm, for an Abbe number of 0.9, which doesn't count, since the crystal absorbs at or near those wavelengths.", "The mean indices, the absorption, its onsets and the efficiency are from n and k averaged over the three principal polarisations, whose permittivities are the eigenvalues of the complex tensor. The electronic permittivity is the mean of those eigenvalues in the static limit, and so needn't be the mean index squared. At 589 nm the three polarisations have indices of 1.14, 1.36 and 1.77, and coefficients 4πk/λ of 9.3, 5.3 and 1.7 per μm. Where the polarisations differ much, a real film or powder can be far from their mean, depending on its grains' size and orientation.", "Sunlight (AM1.5G) offers 59.1 mA/cm² above the band gap of 0.73 eV, of which a film 500 nm thick on a mirror, with no reflection at its front, absorbs 57.2. With only the radiative loss of a perfect absorber with that gap, a film's efficiency would be 23.7%. That is as uncertain as the absorption near the edge.", "The shift exceeds the gap that it corrects, so the strength of the absorption near the edge is uncertain. Where that absorption is strong, the index is uncertain too, even at long wavelengths. In a magnet one shift for all transitions is crude, and those within an ion's own shell, which colour many such crystals, are missing."]}, "run_times": {"this_property": ["HSE06 single point with band energies, 3 runs (84 atoms, 4 k-points, spin-polarised): from 94 s (bands at 3 k-points) to 3.4 min (bands at 7 k-points) on 32 vCPUs (AMD EPYC), summing to 6.8 min.", "PBEsol+U single point, 2 runs (84 atoms, 4 k-points, spin-polarised): 14 to 23 s each on 16 vCPUs (AMD EPYC).", "PBEsol+U search for the lowest filling of the orbitals (84 atoms, 4 k-points, spin-polarised, light settings): 70 s on 16 vCPUs (AMD EPYC).", "r²SCAN+U single point with independent-particle optics (84 atoms, 90 k-points, 622 bands, k·p interpolation between the k-points, spin-polarised): 9.7 min on 32 vCPUs (AMD EPYC).", "r²SCAN+U single point with independent-particle optics (84 atoms, 90 k-points, 1 k-point for the optics, 174 empty bands, spin-polarised): 8.3 min on 32 vCPUs (AMD EPYC).", "Together these used 14 vCPU-hours."]}}